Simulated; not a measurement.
{"formula": "C26H26O8", "space_group": "P-1", "property": "band gap under pressure", "method": {"name": "r²SCAN+rVV10, from cells of slightly less and more volume with the shape and atoms relaxed, at 0 K", "program": "dft", "known_error": "In our tests of r²SCAN on nine mostly stiff crystals without moments, the gap's dE/d ln V was on average 1.0 eV from the measured one and its dE/dP 7 meV per GPa, though a soft crystal's error per GPa can be many times that."}, "notes": ["Its molecules, chains or layers are only weakly bound to one another, so the modulus, and any slope per GPa, is rough.", "The remaining notes are on the crystal's structure and ground state.", "In a crystal of molecules, the gap in r²SCAN+rVV10 was typically 35 to 45% narrower than by G₀W₀ in our tests."], "values": {"gap_slope_with_pressure_meV_per_GPa": -167, "gap_slope_with_log_volume_eV": 1.91, "least_direct_gap_slope_with_log_volume_eV": 1.48, "hydrostatic_bulk_modulus_GPa": 11.5}, "structure": {"cell": {"a": 5.835, "b": 8.534, "c": 10.96, "alpha": 94.16, "beta": 97.11, "gamma": 94.29}, "sites": [["C", "2i", 0.0199, 0.0421, 0.1267], ["C", "2i", 0.0254, 0.0758, 0.2627], ["C", "2i", 0.1485, 0.8981, 0.9542], ["C", "2i", 0.1714, 0.9402, 0.0804], ["C", "2i", 0.2398, 0.6076, 0.1228], ["C", "2i", 0.2767, 0.4506, 0.1353], ["C", "2i", 0.2782, 0.6541, 0.4702], ["C", "2i", 0.3276, 0.4736, 0.7759], ["C", "2i", 0.379, 0.8937, 0.1603], ["C", "2i", 0.3642, 0.3164, 0.7868], ["C", "2i", 0.4186, 0.7253, 0.1629], ["C", "2i", 0.492, 0.4097, 0.1866], ["C", "2i", 0.4878, 0.7711, 0.5043], ["H", "2i", 0.0412, 0.7701, 0.6112], ["H", "2i", 0.0666, 0.8202, 0.4317], ["H", "2i", 0.07, 0.6393, 0.0861], ["H", "2i", 0.136, 0.3601, 0.1083], ["H", "2i", 0.1597, 0.5059, 0.7366], ["H", "2i", 0.2732, 0.598, 0.3768], ["H", "2i", 0.2681, 0.8221, 0.9173], ["H", "2i", 0.2763, 0.5608, 0.5333], ["H", "2i", 0.2279, 0.2241, 0.7547], ["H", "2i", 0.3537, 0.2886, 0.4982], ["H", "2i", 0.4899, 0.8624, 0.4395], ["H", "2i", 0.5175, 0.287, 0.1997], ["H", "2i", 0.489, 0.8283, 0.5968], ["O", "2i", 0.035, 0.7841, 0.7053], ["O", "2i", 0.0644, 0.727, 0.4783], ["O", "2i", 0.0794, 0.9777, 0.3346], ["O", "2i", 0.4847, 0.0021, 0.7836]], "relaxed_in": "r²SCAN+rVV10", "starting_structure": "a measured one from the Crystallography Open Database"}, "ground_state": {"method": "r²SCAN+rVV10", "program": "dft", "energy_above_hull_meV_per_atom": 181, "band_gap_eV": 2.9, "magnetic_order": "none"}, "notes_on_the_results": {"notes": ["With 2% less and more volume (steps of 0.02 in ln V), and the shape and atoms relaxed, the pressure changes by +0.25 and −0.21 GPa, which is a bulk modulus of 11.5 GPa. Each 1% of volume changes a by 0.31%, b by 0.21% and c by 0.51%, and the angles too.", "The r²SCAN+rVV10 gap changes by −39 meV when squeezed and by +38 meV when stretched, so dE/d ln V is 1.91 eV and dE/dP is −166.7 meV per GPa.", "The least direct gap changes by −30 meV when squeezed and by +30 meV when stretched, so its dE/d ln V is 1.48 eV and its dE/dP is −129.3 meV per GPa.", "The remaining notes are on the crystal's structure and ground state.", "Its volume ends 9% smaller than in the measured structure from which it began. The calculation leaves out thermal and zero-point expansion."]}, "run_times": {"this_property": ["r²SCAN+rVV10 relaxation in a fixed cell, 11 runs (60 atoms, 84 k-points): from 32 s (6 steps) to 60 s (10 steps) on 16 vCPUs, summing to 8.7 min.", "r²SCAN+rVV10 single point with band energies, 3 runs (60 atoms): from 8 s (24 k-points, bands at 38 k-points) to 26 s (20 k-points, bands at 37 k-points) on 16 vCPUs, summing to 42 s.", "Together these used 2.5 vCPU-hours."]}}